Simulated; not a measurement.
{"formula": "Li2TiO3", "space_group": "C2/c", "property": "quasiparticle band gap", "method": {"name": "G₀W₀ from r²SCAN with the DFT code's correction for the incomplete basis, without phonons or spin–orbit coupling", "program": "The DFT code, with the basis correction from", "known_error": "In our tests on 28 compounds of Ti, V or Cr, G₀W₀ from r²SCAN with the basis correction and the self-energy's diagonal alone missed 9 measured band gaps by 0.3 eV on average (by 6% in the median) and by 0.9 at worst, and was too wide in 7 and too narrow in 2. It lay from 0.27 eV below to 2.61 eV above the 19 measured optical gaps, which excitons can lower, and differed from them by 32% in the median. Spin–orbit coupling was included in 24 of those tests."}, "notes": ["Excitons absorb light below this gap: by some tens of meV in a covalent semiconductor, by up to several tenths of an eV in an oxide, and by 1 to 4 eV where molecular ions or separate groups, such as NO₂⁻ or VO₄³⁻, hold them.", "Coordinates of k are in the reciprocal axes of the conventional cell."], "values": {"band_gap_eV": 5.16, "gap_type": "indirect", "valence_top_at": "near k = (0, 0.5, 0)", "conduction_bottom_at": "zone-boundary point k = (0.5, 0.5, −0.5)", "least_direct_gap_eV": 5.35, "least_direct_gap_at": "zone-boundary point k = (0.5, 0.5, −0.5)", "numerical_error_eV": 0.25, "quasiparticle_weight_at_valence_top": 0.75, "quasiparticle_weight_at_conduction_bottom": 0.75, "gap_between_the_same_states_in_r²SCAN_eV": 3.57, "gap_between_the_same_states_with_bare_exchange_eV": 15.6}, "structure": {"cell": {"a": 5.047, "b": 8.761, "c": 9.694, "beta": 100.23}, "sites": [["Li", "4c", 0.25, 0.25, 0], ["Li", "4e", 0, 0.5842, 0.25], ["Li", "8f", 0.2396, 0.4203, 0.4995], ["Ti", "4e", 0, 0.2494, 0.25], ["Ti", "4e", 0, 0.9172, 0.25], ["O", "8f", 0.1057, 0.0842, 0.1365], ["O", "8f", 0.1389, 0.406, 0.1341], ["O", "8f", 0.1401, 0.2371, 0.6364]], "relaxed_in": "r²SCAN", "starting_structure": "a measured one from the Crystallography Open Database"}, "ground_state": {"method": "r²SCAN", "program": "dft", "energy_above_hull_meV_per_atom": 0, "band_gap_eV": 3.56, "magnetic_order": "none"}, "notes_on_the_results": {"notes": ["On 32 k-points, with the screening and the empty bands cut off at 100 eV, G₀W₀'s gap is an unconverged 5.19 eV between the final edge states. Extrapolating the mesh, from 12 and 32 points, changes that by +0.01 eV. The DFT code's own correction for the incomplete basis, taken from two further runs on that finer mesh, one without it and one with it and with the program's own choice of bands and screening cutoff, changes it by −0.04 eV. The numerical error is about ±0.25 eV, mostly from the basis. The basis's share of that error isn't measured for this crystal, but is taken as 40% of the correction, and at least 0.25 eV.", "The compact d levels of Ti converge very slowly with the basis in GW, so where they form a band edge, the gap rests on the DFT code's correction for that basis, and may be off by a few tenths of an eV. Its accuracy isn't established for Ti, where the error may be larger.", "As is usual, this G₀W₀ takes only the self-energy's diagonal, and linearises the quasiparticle equation. The weights Z are from the runs without the basis correction.", "The DFT code gives the quasiparticle levels and their correction for the basis, and our own scripts extrapolate them in k-points and interpolate them onto a denser mesh of k-points."]}, "run_times": {"this_property": ["G₀W₀@r²SCAN quasiparticle energies with their ground state (24 atoms, 12 k-points, 551 bands, 100 eV screening cutoff): 28 s on 4 vCPUs (AMD EPYC).", "G₀W₀@r²SCAN quasiparticle energies with their ground state (24 atoms, 32 k-points, 551 bands, 100 eV screening cutoff): 30 s on 16 vCPUs (Intel Xeon).", "r²SCAN single point with band energies (24 atoms, 50 k-points, bands at 3 k-points): 9 s on 4 vCPUs (Intel Xeon 6975P-C).", "G₀W₀@r²SCAN quasiparticle energies without the basis correction, with their ground state (24 atoms, 32 k-points, 551 bands, 100 eV screening cutoff): 4.0 min on 4 vCPUs (Intel Xeon).", "G₀W₀@r²SCAN quasiparticle energies with the basis correction, with their ground state (24 atoms, 32 k-points, 394 bands, 100 eV screening cutoff): 3.4 min on 4 vCPUs (Intel Xeon).", "Together these used 40 vCPU-minutes."]}}